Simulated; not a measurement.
{"formula": "ScRuSn", "space_group": "Cmcm", "property": "optical response and colour of a metal", "method": {"name": "r²SCAN", "program": "dft", "known_error": "In our tests on 21 metals, its reflectance near 633 nm missed the measured one by 4 percentage points in the median, but by 19 to 28 in copper, TiN and AuAl₂, and in an earlier test by 38 in VN."}, "notes": ["The spectrum is that of independent particles, without local fields or spin–orbit coupling. The free electrons' damping isn't calculated, but taken as 0.1 eV. The transitions between bands are smeared by 0.1 eV, and their lifetimes, which would smooth peaks and dips, are left out.", "A reflectance is a flat surface's at normal incidence, and the colour is that of its mirror reflection in daylight. They and ε are means over polarisations. The film is free-standing and has that mean ε, and the sunlight is AM1.5G. The sphere is far smaller than the wavelength, and a value for a range is a mean over photon energy. The dip is the lowest clear local minimum from 390 to 750 nm, and its place is only rough.", "The lowest plasmon is taken as the first energy at which ε₁ rises through zero with an ε₂ under 2, or under 5 if that zero is sharp. The strongest peak of energy loss can lie far higher. Over 8 eV ε₁ often grazes zero, so the plasmon can be many eV wide, and another zero could have counted. Its energy hasn't been tested against measurement."], "caution": "The crystal's structure or ground state is in some doubt; see the notes after the results.", "structure": {"cell": {"a": 4.359, "b": 11.959, "c": 4.411}, "sites": [["Sc", "4c", 0, 0.1099, 0.25], ["Ru", "4c", 0, 0.7547, 0.25], ["Sn", "4c", 0, 0.3851, 0.25]], "relaxed_in": "r²SCAN", "starting_structure": "a calculated one from the Alexandria database"}, "values": {"unscreened_plasma_energy_of_free_electrons_eV": 3.92, "least_unscreened_plasma_energy_over_polarisations_eV": 3.8, "polarisation_of_plasmon_and_onset": "none, as they are those of the mean ε", "lowest_plasmon_eV": 14.61, "interband_onset_eV": null, "reflectance_percent": {"450 nm": 51, "550 nm": 51, "633 nm": 50, "650 nm": 50}, "permittivity_at_633_nm": {"ε1": 6.7, "ε2": 21}, "dip_in_reflectance": {"wavelength_nm": 390, "reflectance_percent": 47}, "interband_ε2": {"0.5 eV": 37, "0.75 eV": 23, "1 eV": 14, "1.25 eV": 19, "1.5 eV": 24, "2 eV": 21, "3 eV": 15, "5 eV": 9.3}, "colour_CIELAB": {"L*": 77, "a*": -1, "b*": 0, "C*": 1}, "sunlight_absorbed_by_an_opaque_piece_percent": 47, "daylight_through_a_10_nm_film_percent": 21, "width_of_hyperbolic_range_eV": 0.0, "absorption_of_a_small_sphere_in_water_um2_per_um3": {"400 to 700 nm": 12, "700 to 1350 nm": 5.1}, "mean_interband_ε2_from_800_to_2500_nm": 22}, "ground_state": {"method": "r²SCAN", "program": "dft", "energy_above_hull_meV_per_atom": 92, "magnetic_order": "none"}, "notes_on_the_results": {"notes": ["The free electrons' plasma energy is 3.92 eV (4.1 along a, 3.8 along b and 3.8 along c). The mean ε₁ first rises through zero at 0.95 eV, but with an ε₂ of 16 that is too damped to count as a plasmon. The lowest zero that is sharp, or has little loss, is the plasmon at 14.61 eV.", "Up to 8 eV, the mean ε₂ of the transitions between bands has a local peak of 24 at 1.5 eV. It is already over 1 at 0.3 eV, the lowest energy that is looked at, so no onset is given. A clear window, in which it stays under 1 just above the plasmon, is looked for only where the plasmon lies under 5 eV.", "At 633 nm, depending on the polarisation, it reflects 48% along a, 50% along b and 53% along c, a contrast of 6 points by the unrounded values.", "The absorption of a small sphere of it in water has no strong, clear peak between 0.5 and 5 eV, but rises to 57 μm² per μm³ by 5 eV. The sphere's plasmon needs ε₁ near −3.5 and a small ε₂.", "From 3.34 eV to 3.96 eV, ε₁ is negative for one polarisation and positive for another, and that is the widest of several such stretches. But to count as hyperbolic it has to be larger in size than ε₂ in both, and no such range is 0.05 eV wide. Within that stretch it comes nearest at 3.80 eV, where ε is −0.05 + 16i along a, 2.3 + 17i along b and −2.0 + 14i along c.", "The remaining notes are on the crystal's structure and ground state.", "The crystal lies 92 meV per atom above another structure of this formula, one from OQMD in space group I4/mmm."]}, "run_times": {"this_property": ["r²SCAN single point with independent-particle optics (6 atoms, 540 k-points, 270-point k-mesh for the optics, 96 bands, k·p interpolation between the k-points): 1.8 min on 4 vCPUs (Intel Xeon)."]}}